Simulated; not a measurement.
{"reaction": "[Ga(H₂O)₆]³⁺ + C₄H₄O₄²⁻ ⇌ [Ga(C₄H₄O₄)(H₂O)₅]⁺ + H₂O", "what": "Binding of C₄H₄O₄²⁻, to give Ga(III) with 1 × succinate, at a net charge of +1", "ligand": {"name": "succinate", "as_a_neutral_molecule": "C₄H₆O₄", "SMILES_without_its_movable_protons,_and_with_its_donors_numbered": "[O-:1]C(=[O:2])CCC([O-:3])=[O:4]"}, "about": "An equilibrium in water at 25 °C and infinite dilution, of the sort that decides what wet etches, cleans and polishes dissolve and keep in solution. A complex here has one central atom, and is given in its lowest form found, with whatever number of bound waters that has. Ions and ligands are crossed to fill series, so many of these species would really precipitate, polymerise or react further, or form too slowly to be seen, and none of that is considered.", "series": ["Binding of C₄H₄O₄²⁻, to give M(III) with 1 × succinate, at a net charge of +1", "Binding of L, with a charge of −2, to give Ga(III) with 1 × L, at a net charge of +1", "Binding of C₄H₄O₄²⁻, to give Ga(III) with n × succinate, at a net charge of +3 − 2n"], "method": {"solvent": "There are two models of the water, both inside a continuum. The fuller one gives each solute 12 explicit outer waters, beyond any that are bound to its centre. The other has no outer waters. The continuum has no hydrogen bonds, and hydrates small or highly charged ions too weakly, so without outer waters a reaction that neutralises charge is often too favourable by many powers of ten.", "structures": "The learned potential OrbMol-v2, with a cheap continuum and corrections from DFT, searched the number of bound waters, the donors, the protons' places, the shape and the conformation. The lowest forms were then relaxed in B3LYP-D4 by PySCF, in C-PCM water with SMD's radii, with def2-SVP on H to F, def2-TZVP on heavier atoms (less the main groups' f functions), and diffuse functions on N, chalcogens and halogens. They were ranked by their free energy in ωB97M-V, the main method, less 8 kJ/mol for each bound water, which is our estimate of its gain from outer waters. The lowest was given outer waters, as were any close second and any likely form with one or two more bound waters, which may last only among outer ones. The lowest of those was then taken, by that method and the potential's vibrations, or by DFT's own where those were in doubt. It's used in every method. The model with no outer waters uses the form from which that cluster was begun, which needn't be its own lowest. Except under its clusters, a species is described below as it is with no outer waters.", "outer_waters": "The learned potential searched about 250 arrangements of the outer waters on that form, and B3LYP-D4 relaxed the whole of the likeliest cluster in which the solute keeps its protons and ligands. Its vibrations are from one-sided differences of DFT's forces, less the potential's estimate of their anharmonic error. A solute X has the chemical potential of X(H₂O)₁₂, less that of (H₂O)₁₂ at a twelfth of the liquid's concentration. One minimum so stands for the liquid's many arrangements. Bound waters may come off as it relaxes, which leaves more than 12 outer ones, and those further ones are subtracted at water's own chemical potential. The solute's conformation isn't searched again among the waters, so it may keep an inner hydrogen bond that they would really open. A free ligand, or an ion with only water's ligands, usually has the mean of two or three independent searches. Any CCSD(T) value with outer waters is ωB97M-V's, plus what CCSD(T) changes in the reaction without them, in which each proton is for this counted as H₃O⁺ less H₂O. There is none if a species has another form among the waters.", "free_energies": "All methods share the terms for nuclear motion: a rigid rotor with B3LYP-D4's unscaled harmonic vibrations, from differences of its forces, with Grimme's free-rotor entropy for modes under about 100 cm⁻¹. Small imaginary wavenumbers, which waters' nearly free turns often give, count as real. The terms include the spin's multiplicity and the symmetry number, which for a complex and its clusters is that of its donors on the nearest ideal polyhedron, halved if it's chiral and its ligand isn't. A linear complex has the whole molecule's, if that is larger. Other forms, conformers and orbital degeneracy aren't counted. Solutes are at 1 mol/L, and water is the pure liquid.", "energies": "Final energies are single points by PySCF, in the def2-TZVPD basis with density fitting, in SMD's continuum of water at 25 °C, with SMD18's radii for Br and I and at least 2 Å for each metal. Elements past Kr have def2's scalar-relativistic core potentials, and there is no other relativity, no spin–orbit coupling and no counterpoise correction. The second continuum is C-PCM, with 1.2 times the van der Waals radii (1.32 Å for H, and at least 2.4 Å for metals) and no surface tensions. The values in a vacuum are on the same structures. There most ions with two or more negative charges don't bind their last electrons, which only the basis holds in.", "water": "With outer waters, a water molecule's chemical potential is the step from (H₂O)₁₂ to (H₂O)₁₃, by the means of about 16 searches of each. Without them, it's that of one molecule in the continuum, at 55.34 mol/L.", "properties": "Charges, spins and Wiberg's bond orders are of ωB97M-V's orbitals in SMD, in intrinsic atomic orbitals that are built on the free atoms' Hartree–Fock orbitals. The frontier levels are that calculation's too, where the lowest empty one is often a diffuse state, and the dipole is about the centre of mass.", "tests": "Of 464 species that were searched again with twice the starts, 13 came out over 14 kJ/mol lower with outer waters, which is 2.5 powers of ten in a constant, and 13 as much higher. The largest fall was 25 kJ/mol. Of 925 searches of outer waters on ions that had several, 1 ended over 25 kJ/mol above their middle one, or the lower of two. Such a stray is left out, but wouldn't be noticed in a complex with a ligand, which nearly always has only one. In 189 reactions with no outer waters, ωB97M-V/def2-QZVPPD was 2.9 kJ/mol from the main method on average (4.2% of their free energies' mean size). In 189 reactions with no outer waters, ωB97M-V by Psi4 was 0.9 kJ/mol from the main method on average (1.3% of their free energies' mean size).", "runs": "The runs below include those on rival forms, whose warnings needn't apply to the forms that are used."}, "results": [{"model": "with 12 outer waters", "equation": "[Ga(H₂O)₆]³⁺ + C₄H₄O₄²⁻ ⇌ [Ga(C₄H₄O₄)(H₂O)₅]⁺ + H₂O", "known_error": "Against 553 binding constants that were measured, or follow from measured constants, ωB97M-V's values with 12 outer waters were 2.5 powers of ten off on average (50% of their mean size), with a mean error of +1.8. The other methods' average misses were: PBE0-D3(BJ) 3.3, r²SCAN-D4 2.9, CCSD(T) 2.5 (on 131). Between like-charged cases that differ only in the ion or the ligand, the 2741 changes were off by 67% of their measured mean size, and 92% of the 1754 of a power of ten or more had the right sign. Within one oxidation state, the 2708 changes were off by 67% of their measured mean size, and 92% of the 1736 of a power of ten or more had the right sign. The check of ωB97M-V, whose marks were 2 powers of ten, 50% and 85%, was missed. For the 172 with a ligand that we class, like this one, as binding by two donors, the mean error was +2.3, with a standard deviation of 1.8. For the 22 with this case's charges, the mean error was +1.6, with a standard deviation of 1.7. For the 7 with this ion, the mean error was +3.3, with a standard deviation of 3.2. For the 3 with this ligand, the mean error was +3.5.", "scatter": "Independent searches of one solute's outer waters scatter by about 6 kJ/mol, which here is a standard deviation of about 1.3 in the value.", "log₁₀ K of binding": {"ωB97M-V": 7.5, "PBE0-D3(BJ)": 9.0, "r²SCAN-D4": 7.9}, "agreement": "The 3 methods agree in sign, and span 1.5, or 20% of ωB97M-V's value. They share the structures and the model of the water, whose errors aren't in that spread."}, {"model": "with no outer waters", "equation": "[Ga(H₂O)₆]³⁺ + C₄H₄O₄²⁻ ⇌ [Ga(C₄H₄O₄)(H₂O)₅]⁺ + H₂O", "known_error": "Against 553 binding constants that were measured, or follow from measured constants, ωB97M-V's values with no outer waters were 9.3 powers of ten off on average (185% of their mean size), with a mean error of +9.3. The other methods' average misses were: PBE0-D3(BJ) 10.0, r²SCAN-D4 10.1, LC-ωPBE-D3(BJ) 10.4, CCSD(T) 9.1 (on 188). Between like-charged cases that differ only in the ion or the ligand, the 2741 changes were off by 121% of their measured mean size, and 93% of the 1754 of a power of ten or more had the right sign. Within one oxidation state, the 2708 changes were off by 120% of their measured mean size, and 93% of the 1736 of a power of ten or more had the right sign. The check of ωB97M-V, whose marks were 2 powers of ten, 50% and 85%, was missed. For the 172 with a ligand that we class, like this one, as binding by two donors, the mean error was +9.8, with a standard deviation of 4.6. For the 22 with this case's charges, the mean error was +14.4, with a standard deviation of 6.3. For the 7 with this ion, the mean error was +16.2, with a standard deviation of 8.6. For the 3 with this ligand, the mean error was +10.1.", "log₁₀ K of binding": {"ωB97M-V": 22.2, "PBE0-D3(BJ)": 23.3, "r²SCAN-D4": 24.0, "LC-ωPBE-D3(BJ)": 22.0}, "agreement": "The 4 methods agree in sign, and span 2.0, or 9% of ωB97M-V's value. They share the structures and the model of the water, whose errors aren't in that spread.", "in_another_continuum": {"ωB97M-V in C-PCM": 36.9}}], "free_energy's_parts_kJ_per_mol": {"ωB97M-V energy in a vacuum": -2531.3, "ωB97M-V SMD solvation": 2374.2, "B3LYP-D4 nuclear motion, with spin and symmetry": 30.4, "total with no outer waters": -126.7, "ωB97M-V change to the model with outer waters": 83.7, "total with 12 outer waters": -43.0}, "species": [{"species": "[Ga(H₂O)₆]³⁺", "spin": "singlet", "coordination_number": 6, "shape": "octahedral", "bonds_to_the_centre": [{"donor": "H₂O", "B3LYP-D4_lengths_Å": [1.991, 1.992, 1.993, 1.997, 1.997, 1.997], "ωB97M-V_bond_orders": [0.4, 0.4, 0.4, 0.41, 0.41, 0.41]}], "ωB97M-V_charges_e": {"Ga": 1.45, "H₂O, on average": 0.26}, "most_positive_proton": {"on": "O", "ωB97M-V_charge_e": 0.459, "B3LYP-D4_bond_length_Å": 0.974}, "ωB97M-V_levels_eV": {"highest filled": -13.334, "lowest empty": 0.024}, "ωB97M-V_dipole_D": 5.44, "ωB97M-V_SMD_solvation_energy_kJ_per_mol": -2002.0, "B3LYP-D4_zero_point_energy_kJ_per_mol": 399.4, "symmetry_number": 24, "searched": {"relaxations by the learned potential": 264, "constitutions ranked by DFT": 7, "forms that DFT began to relax": 4}, "its_clusters_with_outer_waters": [{"hydrogen_bonds_given_to_the_outer_waters": 12, "hydrogen_bonds_taken_from_them": 1, "ωB97M-V_charge_on_them_e": 1.03, "B3LYP-D4_bonds_to_the_centre_Å": {"H₂O": [1.981, 1.985, 1.989, 1.994, 2.031, 2.034]}, "ωB97M-V_chemical_potential_less_that_with_no_outer_waters_kJ_per_mol": -91.6}, {"hydrogen_bonds_given_to_the_outer_waters": 12, "hydrogen_bonds_taken_from_them": 2, "ωB97M-V_charge_on_them_e": 1.04, "B3LYP-D4_bonds_to_the_centre_Å": {"H₂O": [1.981, 1.982, 1.991, 1.997, 2.013, 2.026]}, "ωB97M-V_chemical_potential_less_that_with_no_outer_waters_kJ_per_mol": -92.7}, {"hydrogen_bonds_given_to_the_outer_waters": 12, "hydrogen_bonds_taken_from_them": 1, "ωB97M-V_charge_on_them_e": 1.04, "B3LYP-D4_bonds_to_the_centre_Å": {"H₂O": [1.988, 1.988, 1.991, 1.993, 2.008, 2.031]}, "ωB97M-V_chemical_potential_less_that_with_no_outer_waters_kJ_per_mol": -103.5}]}, {"species": "C₄H₄O₄²⁻", "spin": "singlet", "ωB97M-V_most_negative_donor's_charge_e": -0.8, "ωB97M-V_levels_eV": {"highest filled": -9.354, "lowest empty": 1.169}, "ωB97M-V_dipole_D": 8.32, "ωB97M-V_SMD_solvation_energy_kJ_per_mol": -891.3, "B3LYP-D4_zero_point_energy_kJ_per_mol": 209.6, "symmetry_number": 2, "searched": {"relaxations by the learned potential": 176, "constitutions ranked by DFT": 1, "forms that DFT began to relax": 3}, "its_clusters_with_outer_waters": [{"hydrogen_bonds_given_to_the_outer_waters": 0, "hydrogen_bonds_taken_from_them": 10, "ωB97M-V_charge_on_them_e": -0.64, "ωB97M-V_chemical_potential_less_that_with_no_outer_waters_kJ_per_mol": -41.9}, {"hydrogen_bonds_given_to_the_outer_waters": 0, "hydrogen_bonds_taken_from_them": 11, "ωB97M-V_charge_on_them_e": -0.68, "ωB97M-V_chemical_potential_less_that_with_no_outer_waters_kJ_per_mol": -43.7}, {"hydrogen_bonds_given_to_the_outer_waters": 0, "hydrogen_bonds_taken_from_them": 8, "ωB97M-V_charge_on_them_e": -0.6, "ωB97M-V_chemical_potential_less_that_with_no_outer_waters_kJ_per_mol": -40.7}]}, {"species": "[Ga(C₄H₄O₄)(H₂O)₅]⁺", "spin": "singlet", "coordination_number": 6, "shape": "octahedral", "opposite_each_other": ["H₂O and H₂O", "H₂O and H₂O", "H₂O and carboxyl O of C₄H₄O₄"], "bonds_to_the_centre": [{"donor": "carboxyl O of C₄H₄O₄", "B3LYP-D4_lengths_Å": [1.936], "ωB97M-V_bond_orders": [0.48]}, {"donor": "H₂O", "B3LYP-D4_lengths_Å": [1.991, 2.003, 2.015, 2.024, 2.027], "ωB97M-V_bond_orders": [0.42, 0.41, 0.41, 0.38, 0.38]}], "ωB97M-V_charges_e": {"Ga": 1.37, "C₄H₄O₄": -1.31, "H₂O, on average": 0.19}, "most_positive_proton": {"on": "O", "ωB97M-V_charge_e": 0.453, "B3LYP-D4_bond_length_Å": 0.974}, "ωB97M-V_levels_eV": {"highest filled": -10.09, "lowest empty": 0.367}, "ωB97M-V_dipole_D": 22.16, "ωB97M-V_SMD_solvation_energy_kJ_per_mol": -488.3, "B3LYP-D4_zero_point_energy_kJ_per_mol": 552.5, "symmetry_number": 4, "searched": {"relaxations by the learned potential": 220, "constitutions ranked by DFT": 29, "forms that DFT began to relax": 7}, "other_forms": [{"form": "[Ga(C₄H₅O₄)(OH)(H₂O)₄]⁺", "spin": "singlet", "shape": "octahedral", "donors": {"carboxyl O of C₄H₅O₄": 1, "OH": 1, "H₂O": 4}, "the_ligands'_movable_protons_are_on": {"carboxyl O": 1}, "free_energy_above_it_with_no_outer_waters_kJ_per_mol": {"ωB97M-V": -10.7, "PBE0-D3(BJ)": -7.0, "r²SCAN-D4": -5.7, "LC-ωPBE-D3(BJ)": -8.7}}, {"form": "[Ga(C₄H₅O₄)(OH)(H₂O)₃]⁺", "spin": "singlet", "shape": "octahedral", "donors": {"carboxyl O of C₄H₅O₄": 2, "H₂O": 3, "OH": 1}, "the_ligands'_movable_protons_are_on": {"carboxyl O": 1}, "free_energy_above_it_with_no_outer_waters_kJ_per_mol": {"ωB97M-V": -9.6, "PBE0-D3(BJ)": -3.1, "r²SCAN-D4": 0.3, "LC-ωPBE-D3(BJ)": -9.4}}], "B3LYP-D4_harmonic_wavenumbers_cm⁻¹": "51 66 91 110 122 139 147 159 164 181 186 199 208 217 228 235 248 265 315 337 349 390 399 406 415 433 454 462 478 486 497 555 584 625 688 718 720 729 742 745 767 870 890 964 1008 1028 1034 1045 1074 1180 1219 1309 1339 1379 1412 1418 1443 1513 1560 1584 1595 1618 1621 1647 2826 2889 2905 3056 3063 3112 3128 3717 3723 3760 3768 3773 3790 3795", "B3LYP-D4_atoms_Å": "Ga 0.000 0.000 0.000; O 0.293 1.065 -1.591; C 1.427 1.317 -2.163; O 2.484 1.495 -1.526; C 1.419 1.356 -3.678; C 0.176 0.720 -4.314; C -0.201 -0.603 -3.654; O -1.421 -0.827 -3.392; O 0.735 -1.403 -3.349; H 2.344 0.864 -4.011; H 1.506 2.412 -3.986; H 0.378 0.532 -5.382; H -0.688 1.396 -4.260; O -1.047 1.491 0.883; O -1.709 -0.631 -0.803; O -0.368 -1.115 1.652; O 0.924 -1.618 -0.767; O 1.675 0.741 0.811; H -0.640 1.900 1.666; H -1.970 1.290 1.118; H -2.066 -1.447 -0.412; H -1.662 -0.776 -1.807; H 0.180 -1.913 1.763; H -0.349 -0.643 2.504; H 0.863 -1.646 -1.782; H 1.866 -1.691 -0.542; H 2.197 1.100 0.018; H 2.242 0.108 1.285", "forms_compared_with_outer_waters": {"about": "Each is from its own search, and as DFT left it. Their free energies are by ωB97M-V and the learned potential's vibrations, and are unsure by about 10 kJ/mol. ", "forms": [{"form": "[Ga(C₄H₄O₄)(H₂O)₅]⁺", "spin": "singlet", "shape": "octahedral", "donors": {"carboxyl O of C₄H₄O₄": 1, "H₂O": 5}, "free_energy_kJ_per_mol": 0}, {"form": "[Ga(C₄H₅O₄)(OH)(H₂O)₄]⁺", "spin": "singlet", "shape": "octahedral", "donors": {"carboxyl O of C₄H₅O₄": 1, "OH": 1, "H₂O": 4}, "the_ligands'_movable_protons_are_on": {"carboxyl O": 1}, "free_energy_kJ_per_mol": 1}]}, "its_clusters_with_outer_waters": [{"hydrogen_bonds_given_to_the_outer_waters": 7, "hydrogen_bonds_taken_from_them": 7, "ωB97M-V_charge_on_them_e": 0.34, "B3LYP-D4_bonds_to_the_centre_Å": {"carboxyl O of C₄H₄O₄": [1.979], "H₂O": [1.994, 1.997, 2.001, 2.007, 2.015]}, "ωB97M-V_chemical_potential_less_that_with_no_outer_waters_kJ_per_mol": -63.4}], "the_first_cluster's_B3LYP-D4_atoms_Å": "Ga 0.000 0.000 0.000; O -0.021 1.001 -1.707; C 0.979 1.285 -2.461; O 2.123 1.542 -2.017; C 0.732 1.273 -3.955; C -0.606 0.645 -4.350; C -0.845 -0.699 -3.676; O -2.010 -0.956 -3.228; O 0.129 -1.497 -3.569; H 1.583 0.747 -4.412; H 0.788 2.314 -4.314; H -0.617 0.476 -5.439; H -1.442 1.316 -4.118; O -1.030 1.448 0.920; O -1.757 -0.802 -0.496; O 0.124 -1.055 1.691; O 0.898 -1.541 -0.921; O 1.723 0.929 0.478; H -0.522 2.301 1.022; H -1.937 1.653 0.502; H -1.981 -1.710 -0.145; H -1.901 -0.854 -1.473; H 0.084 -2.059 1.573; H -0.581 -0.814 2.346; H 0.671 -1.605 -1.881; H 1.900 -1.659 -0.832; H 2.119 1.206 -0.402; H 2.369 0.371 0.988; O 0.638 3.513 1.139; H 0.716 3.911 2.020; H 1.359 2.857 1.088; O -0.073 -3.652 1.426; H 0.607 -4.003 0.831; H -0.914 -3.677 0.907; O 0.027 -4.222 -3.309; H 0.086 -3.238 -3.393; H 0.599 -4.441 -2.558; O 3.091 -0.827 1.951; H 3.638 -0.588 2.715; H 2.250 -1.159 2.314; O -2.415 -3.299 0.092; H -3.261 -3.481 0.529; H -2.540 -3.512 -0.880; O -3.428 1.848 0.011; H -3.530 1.561 -0.930; H -3.857 1.138 0.545; O -2.579 -3.597 -2.549; H -2.430 -2.654 -2.808; H -1.724 -4.020 -2.792; O -3.740 1.094 -2.628; H -4.639 0.775 -2.800; H -3.145 0.354 -2.908; O -4.362 -0.203 1.673; H -3.563 -0.242 2.243; H -4.345 -1.031 1.169; O 3.461 -1.881 -0.634; H 3.564 -1.535 0.276; H 3.875 -1.211 -1.233; O 4.337 -0.047 -2.477; H 5.136 0.466 -2.281; H 3.597 0.597 -2.414; O -1.937 -0.022 3.091; H -1.685 0.778 2.583; H -1.904 0.228 4.027"}], "run_times": ["a search by a learned potential (OrbMol-v2, with a cheap continuum), with single points by B3LYP-D4 in C-PCM water in PySCF, 3 runs (3 to 22 atoms): 18 to 231 s each on 8 vCPUs (AMD EPYC).", "relaxation of the likeliest forms by B3LYP-D4 in C-PCM water, in PySCF (19 atoms): 287 s on 8 vCPUs (AMD EPYC).", "a search by a learned potential (OrbMol-v2, with a cheap continuum), with single points and forces by B3LYP-D4 in C-PCM water in PySCF (22 atoms): 124 s on 8 vCPUs (Intel Xeon).", "relaxation of the likeliest forms by B3LYP-D4 in C-PCM water, in PySCF, 2 runs (3 to 12 atoms): 17 to 123 s each on 4 vCPUs (AMD EPYC).", "vibrations by B3LYP-D4 in C-PCM water, in PySCF, 2 runs (3 to 12 atoms): 5 to 228 s each on 4 vCPUs (AMD EPYC, Intel Xeon).", "def2-TZVPD single points in PySCF, in four functionals in SMD water, and in ωB97M-V also in C-PCM and a vacuum, 6 runs (3 to 19 atoms): 11 to 355 s each on 4 vCPUs (AMD EPYC, Intel Xeon).", "vibrations by B3LYP-D4 in C-PCM water, in PySCF, 4 runs (19 to 28 atoms): 291 to 1,136 s each on 16 vCPUs (AMD EPYC, Intel Xeon).", "a search of outer waters by a learned potential (OrbMol-v2, with a cheap continuum), 8 runs (48 to 64 atoms): 715 to 1,420 s each on 32 vCPUs (AMD EPYC, Intel Xeon).", "relaxation with outer waters by B3LYP-D4 in C-PCM water, in PySCF, 6 runs (48 to 55 atoms): 510 to 1,517 s each on 16 vCPUs (AMD EPYC, Intel Xeon).", "vibrations with outer waters by B3LYP-D4 in C-PCM water, in PySCF, 16 runs (48 to 64 atoms): 997 to 3,395 s each on 32 vCPUs (AMD EPYC, Intel Xeon).", "def2-TZVPD single points in PySCF, in three functionals in SMD water, 6 runs (48 to 55 atoms): 752 to 1,044 s each on 16 vCPUs (AMD EPYC).", "a search by a learned potential (OrbMol-v2, with a cheap continuum), with single points and forces by B3LYP-D4 in C-PCM water in PySCF (28 atoms): 930 s on 16 vCPUs (AMD EPYC).", "relaxation of the likeliest forms by B3LYP-D4 in C-PCM water, in PySCF (28 atoms): 786 s on 16 vCPUs (AMD EPYC).", "def2-TZVPD single points in PySCF, in four functionals in SMD water, and in ωB97M-V also in C-PCM and a vacuum, 4 runs (25 to 28 atoms): 627 to 776 s each on 8 vCPUs (AMD EPYC, Intel Xeon).", "relaxation with outer waters by B3LYP-D4 in C-PCM water, in PySCF, 2 runs (64 atoms): 866 to 2,203 s each on 32 vCPUs (AMD EPYC).", "def2-TZVPD single points in PySCF, in three functionals in SMD water, 2 runs (64 atoms): 1,111 to 1,275 s each on 32 vCPUs (AMD EPYC)."]}